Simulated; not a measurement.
{"material": "amorphous SiO₂/largely crystalline HfO₂ with an oxide layer of 75% Al and 25% P", "family": "dipole layers between amorphous silica and largely crystalline hafnia", "design": {"dopant": "Al", "codopant": "P", "share": 25}, "added_cations_1e14_per_cm2": {"Al": 5.44, "P": 1.81}, "method": "Learned potentials made this structure. NEP89 quenched the two films, and PET-MAD relaxed them, and then, with every mass set to 25 u, melted the middle of the stack at 5000 K, held it at 3200 K for 4.5 ps, cooled it to 1400 K in 9 ps and then to 100 K, and relaxed it. r²SCAN at 500 eV (PAW, Γ point, dipole correction) then relaxed it for up to 12 steps, towards 0.12 eV/Å. Atoms tagged 0 stayed where the potentials put them, and those tagged 2 moved as one body. The undoped stacks' and crystalline oxides' values were calculated beforehand in the DFT code, with the same PAW files. A threshold shift is the vacuum step of a blank, which is the same stack with a layer of HfO₂, less this stack's. In trials with P alone, no chain of bonds joined the silica to the hafnia in 3 of 16 cells. The shift of such a cell is that of two separate faces with the oxide between them, and not of a bonded gate stack.", "check_against_measurements": "This method missed its check: for six elements, differences between mean shifts were 0.32 V off, where 0.25 was allowed and predicting no change gives 0.44. That supports a large change's direction, and not its size. The other quantities are unchecked. Measured with Al alone, in other stacks: +40 mV for each 10¹⁴/cm² (Suarez-Segovia et al., IEEE Electron Device Letters), and +0.12 V for 0.56 nm of its oxide (Zheng et al., IEEE Transactions on Electron Devices, 2022). No measured shift was compared for P.", "limits": "There is no silicon channel, gate metal or fixed charge, and the layer was put at the interface by hand. The potentials have no explicit long-range electrostatics. PET-MAD's energies favour large dipoles more than r²SCAN's do, so it probably exaggerates differences between layers. The slab's free faces can set its gap. The melt's height is fixed by an assumed volume for each oxide, which the added thickness mostly repeats.", "note": "This is one small glass. Its step scatters from glass to glass by 0.6 to 1.2 V, depending on the layer, so only the mean of many is a prediction. A state's shares are as the DFT code divides it among the atoms, and another division would give other shares.", "zero_of_the_shifts": "The blank only adds HfO₂ to HfO₂, which should shift nothing, yet its vacuum step lies 0.26 ± 0.05 V from that of the stack with no layer, for an unknown cause. So the zero of these shifts is unsure by about that much, and those from the blank were mostly more negative than the measured ones.", "threshold_shift_of_all_cells_V": {"mean": 0.041, "standard_error": 0.094, "cells": 127, "mean_from_the_stack_with_no_layer": 0.302}, "r2SCAN": {"vacuum_step_hafnia_less_silica_eV": -1.408, "slab_gap_eV": 4.382, "highest_filled_state_shares": {"Si": 0.0, "O": 0.94, "Hf": 0.06, "Al": 0.0, "P": 0.0}, "lowest_empty_state_shares": {"Si": 0.0, "O": 0.4, "Hf": 0.6, "Al": 0.0, "P": 0.0}, "threshold_shift_V": -0.071, "largest_force_left_eV_per_angstrom": 0.11, "dopants": {"Al": {"effective_coordination_number": 3.93, "oxygen_bond_angstrom": 1.766, "share_of_its_oxygens_on_Si": 0.18, "share_of_its_oxygens_on_Hf": 0.73}, "P": {"effective_coordination_number": 3.98, "oxygen_bond_angstrom": 1.539, "share_of_its_oxygens_on_Si": 0.25, "share_of_its_oxygens_on_Hf": 0.5}}, "Si_O_Si_bridges": 45, "oxygens_on_one_Si": 6, "O_O_bonds": 0}, "structure_from_the_learned_potentials": {"cell_angstrom": [10.5, 10.5, 29.0], "elements": "Si O Si O O O O O O Si O O Si O O O Si O O O Si O O O Si O O O O O Si O Si Si Si Si Si Si O O O O O Si Si O O O Si O O Si O Si Si O O Si O Si O O O O Si O O O O O Si O O Hf O O O O O O O O Hf Hf O Hf O O Hf O O O O O O O O O Hf Hf Hf Hf Hf Hf Hf O Hf O O O O O Hf Hf Hf Hf O O O Hf O O O Hf O O O Hf O O O O O Hf Hf O O O O Hf O Hf O O O O O O O Al O O Al O O P O Al O Al O Al O P Al O", "tags": "0010100110000100011111110000010100001110001101101101011001100100011011102112212211121121212121122212121112211112112122112222112222121221121212211111111111111111111111", "positions_angstrom": [[4.132, 8.754, 5.973], [2.688, 8.373, 5.271], [7.624, 0.051, 13.004], [7.721, 10.191, 6.334], [0.358, 8.362, 13.86], [3.812, 10.216, 6.581], [1.936, 1.716, 6.092], [4.332, 2.764, 10.278], [3.897, 8.884, 12.296], [5.612, 3.394, 6.685], [0.353, 2.418, 8.181], [10.269, 0.332, 6.688], [8.254, 7.881, 8.509], [9.238, 2.933, 10.312], [8.756, 3.938, 7.944], [3.432, 5.638, 8.392], [9.342, 2.672, 8.775], [2.373, 0.954, 10.731], [7.99, 6.794, 14.704], [6.763, 3.197, 10.915], [3.394, 7.436, 11.812], [5.718, 5.376, 10.088], [8.886, 3.589, 12.718], [1.25, 6.262, 9.837], [0.407, 1.832, 6.643], [3.043, 1.366, 8.361], [9.001, 9.326, 8.491], [4.945, 4.82, 6.262], [0.233, 7.231, 5.593], [8.639, 9.306, 12.752], [9.237, 6.753, 6.031], [1.915, 7.085, 12.265], [8.638, 3.799, 6.317], [2.546, 6.866, 9.016], [3.883, 5.871, 6.836], [1.753, 7.31, 6.119], [0.723, 6.478, 11.348], [8.182, 2.737, 11.512], [4.735, 0.043, 10.264], [9.83, 2.774, 5.816], [2.514, 5.866, 5.941], [5.71, 3.415, 8.289], [0.585, 2.4, 11.931], [1.492, 1.062, 12.057], [7.04, 8.724, 6.115], [7.11, 5.967, 12.21], [2.406, 1.269, 13.353], [8.46, 1.379, 8.297], [5.614, 3.738, 9.886], [8.115, 1.223, 12.008], [4.424, 7.41, 6.861], [10.168, 8.945, 12.47], [5.634, 8.903, 5.311], [6.637, 6.578, 10.807], [0.03, 3.677, 12.761], [9.16, 6.843, 7.654], [8.917, 5.226, 5.604], [3.684, 1.297, 9.884], [7.877, 7.075, 9.857], [3.354, 1.25, 6.793], [6.888, 8.104, 7.637], [0.549, 10.225, 12.066], [7.098, 3.296, 6.02], [4.581, 2.198, 6.281], [8.854, 0.055, 7.447], [6.151, 10.142, 12.491], [3.414, 7.562, 10.178], [1.863, 7.658, 7.738], [5.83, 8.016, 10.942], [4.154, 6.119, 12.55], [5.181, 9.45, 11.42], [8.114, 7.74, 5.368], [9.075, 1.848, 23.674], [4.025, 0.166, 19.463], [7.884, 5.423, 20.086], [6.266, 1.845, 23.724], [9.076, 5.35, 23.672], [10.442, 5.144, 19.614], [1.336, 3.597, 21.913], [3.832, 8.846, 23.675], [2.93, 6.393, 17.605], [1.888, 3.812, 17.965], [8.544, 7.552, 16.319], [10.37, 0.095, 23.301], [7.265, 1.473, 17.14], [9.076, 3.638, 19.599], [3.826, 1.853, 23.67], [7.645, 0.439, 14.545], [7.704, 1.847, 22.202], [7.745, 2.104, 20.059], [3.868, 7.096, 21.716], [4.642, 8.354, 19.086], [9.082, 8.848, 23.675], [7.599, 4.107, 14.89], [1.079, 7.229, 18.958], [3.824, 5.35, 23.676], [6.265, 5.346, 23.726], [3.861, 3.604, 21.716], [8.224, 3.157, 16.385], [5.12, 7.097, 23.301], [6.487, 8.724, 18.551], [2.455, 5.348, 22.2], [0.829, 5.607, 17.813], [9.627, 7.218, 19.742], [4.598, 5.8, 16.715], [6.586, 3.597, 21.912], [10.373, 7.097, 23.297], [0.752, 3.572, 14.21], [10.108, 9.146, 19.625], [10.333, 2.029, 19.202], [2.432, 9.201, 20.062], [9.112, 3.596, 21.718], [3.703, 3.794, 19.046], [0.668, 2.284, 17.296], [7.703, 5.347, 22.201], [3.058, 7.187, 19.518], [9.115, 0.095, 21.717], [1.017, 5.348, 23.723], [5.465, 5.439, 14.539], [0.704, 0.191, 19.777], [1.016, 1.846, 23.728], [6.273, 8.848, 23.727], [6.59, 0.096, 21.909], [5.116, 3.597, 23.299], [7.736, 8.239, 19.907], [9.193, 6.534, 17.875], [6.591, 7.098, 21.915], [5.123, 0.095, 23.3], [1.34, 0.097, 21.913], [3.866, 0.094, 21.718], [1.846, 9.227, 15.662], [9.116, 7.098, 21.715], [4.362, 3.979, 17.044], [2.459, 8.848, 22.201], [2.452, 1.848, 22.202], [2.501, 1.525, 20.003], [2.682, 5.288, 20.113], [1.342, 7.099, 21.907], [1.148, 0.335, 17.803], [10.366, 3.596, 23.301], [9.766, 9.282, 15.871], [7.708, 8.847, 22.202], [1.023, 8.846, 23.724], [5.04, 5.397, 19.013], [3.811, 10.457, 17.533], [10.145, 7.692, 11.444], [3.522, 3.937, 13.777], [3.264, 6.116, 15.022], [0.347, 7.135, 16.022], [6.774, 5.442, 18.732], [7.43, 3.896, 18.124], [9.57, 1.577, 16.187], [6.595, 1.701, 18.794], [6.55, 6.718, 17.408], [0.307, 5.084, 12.005], [4.023, 5.376, 13.926], [2.182, 1.8, 15.924], [2.293, 2.684, 14.349], [7.535, 9.244, 16.875], [8.278, 0.256, 16.148], [4.92, 2.191, 19.179], [7.203, 5.489, 13.876], [6.101, 0.03, 19.186], [0.54, 8.52, 15.37], [2.423, 0.131, 16.573], [9.913, 3.972, 17.241]]}, "structure_after_r2SCAN": {"cell_angstrom": [10.5, 10.5, 29.0], "elements": "Si O Si O O O O O O Si O O Si O O O Si O O O Si O O O Si O O O O O Si O Si Si Si Si Si Si O O O O O Si Si O O O Si O O Si O Si Si O O Si O Si O O O O Si O O O O O Si O O Hf O O O O O O O O Hf Hf O Hf O O Hf O O O O O O O O O Hf Hf Hf Hf Hf Hf Hf O Hf O O O O O Hf Hf Hf Hf O O O Hf O O O Hf O O O Hf O O O O O Hf Hf O O O O Hf O Hf O O O O O O O Al O O Al O O P O Al O Al O Al O P Al O", "tags": "0010100110000100011111110000010100001110001101101101011001100100011011102112212211121121212121122212121112211112112122112222112222121221121212211111111111111111111111", "positions_angstrom": [[4.132, 8.754, 5.973], [2.688, 8.373, 5.271], [7.46, 0.348, 13.013], [7.721, 10.191, 6.334], [0.532, 9.095, 13.745], [3.812, 10.216, 6.581], [1.936, 1.716, 6.092], [4.287, 3.019, 10.247], [3.784, 9.12, 12.161], [5.612, 3.394, 6.685], [0.353, 2.418, 8.181], [10.269, 0.332, 6.688], [8.254, 7.881, 8.509], [9.25, 2.888, 10.316], [8.756, 3.938, 7.944], [3.432, 5.638, 8.392], [9.342, 2.672, 8.775], [2.377, 1.31, 10.807], [7.523, 7.713, 14.701], [6.79, 3.549, 10.806], [3.282, 7.652, 11.77], [5.643, 5.612, 9.994], [8.837, 3.682, 12.664], [1.179, 6.458, 9.866], [0.407, 1.832, 6.643], [3.043, 1.366, 8.361], [9.001, 9.326, 8.491], [4.945, 4.82, 6.262], [0.233, 7.231, 5.593], [8.63, 9.724, 12.858], [9.237, 6.753, 6.031], [1.818, 7.278, 12.26], [8.638, 3.799, 6.317], [2.546, 6.866, 9.016], [3.883, 5.871, 6.836], [1.753, 7.31, 6.119], [0.562, 6.919, 11.299], [8.107, 2.913, 11.449], [4.733, 0.322, 10.295], [9.83, 2.774, 5.816], [2.514, 5.866, 5.941], [5.71, 3.415, 8.289], [0.797, 3.194, 11.767], [1.404, 1.693, 12.012], [7.04, 8.724, 6.115], [6.901, 6.363, 12.208], [2.16, 1.814, 13.42], [8.46, 1.379, 8.297], [5.578, 3.961, 9.824], [7.754, 1.425, 11.866], [4.424, 7.41, 6.861], [10.16, 9.573, 12.407], [5.634, 8.903, 5.311], [6.529, 6.826, 10.734], [-0.124, 4.219, 12.659], [9.16, 6.843, 7.654], [8.917, 5.226, 5.604], [3.664, 1.53, 9.888], [7.894, 7.154, 9.891], [3.354, 1.25, 6.793], [6.888, 8.104, 7.637], [0.267, 11.004, 11.976], [7.098, 3.296, 6.02], [4.581, 2.198, 6.281], [8.854, 0.055, 7.447], [6.048, 10.193, 12.594], [3.406, 7.608, 10.149], [1.863, 7.658, 7.738], [5.803, 8.312, 10.748], [4.111, 6.458, 12.581], [5.132, 9.663, 11.384], [8.114, 7.74, 5.368], [8.792, 2.925, 23.61], [3.799, 1.2, 19.434], [7.607, 6.477, 20.022], [5.982, 2.923, 23.66], [8.792, 6.427, 23.608], [10.156, 6.188, 19.574], [1.052, 4.674, 21.849], [3.548, 9.924, 23.611], [2.667, 7.382, 17.545], [1.583, 4.769, 17.946], [8.304, 8.531, 16.202], [10.087, 1.172, 23.237], [6.871, 2.502, 17.009], [8.815, 4.674, 19.53], [3.543, 2.93, 23.606], [7.415, 0.992, 14.469], [7.42, 2.924, 22.137], [7.467, 3.153, 19.982], [3.584, 8.173, 21.652], [4.382, 9.395, 19.147], [8.798, 9.926, 23.611], [7.698, 4.958, 14.72], [0.788, 8.269, 18.853], [3.54, 6.427, 23.612], [5.982, 6.423, 23.662], [3.577, 4.681, 21.651], [7.998, 4.142, 16.365], [4.837, 8.174, 23.237], [6.207, 9.699, 18.49], [2.171, 6.425, 22.135], [0.582, 6.594, 17.767], [9.336, 8.234, 19.666], [4.32, 6.652, 16.75], [6.303, 4.674, 21.848], [10.089, 8.174, 23.233], [0.57, 4.219, 14.118], [9.824, 10.155, 19.657], [10.056, 3.038, 19.172], [2.132, 10.266, 20.014], [8.829, 4.673, 21.654], [3.345, 4.717, 19.111], [0.404, 3.222, 17.267], [7.419, 6.424, 22.137], [2.755, 8.248, 19.442], [8.832, 1.173, 21.653], [0.733, 6.425, 23.658], [5.299, 5.993, 14.68], [0.399, 1.195, 19.76], [0.732, 2.923, 23.664], [5.989, 9.926, 23.663], [6.306, 1.173, 21.845], [4.832, 4.674, 23.235], [7.448, 9.29, 19.858], [8.93, 7.564, 17.782], [6.308, 8.176, 21.85], [4.84, 1.172, 23.235], [1.056, 1.175, 21.849], [3.582, 1.171, 21.654], [1.698, 9.956, 15.764], [8.832, 8.176, 21.651], [4.023, 4.852, 17.124], [2.175, 9.925, 22.137], [2.168, 2.925, 22.138], [2.259, 2.65, 19.931], [2.373, 6.352, 20.048], [1.058, 8.176, 21.843], [0.827, 1.26, 17.799], [10.083, 4.673, 23.237], [9.663, 10.024, 15.63], [7.424, 9.924, 22.138], [0.739, 9.923, 23.66], [4.745, 6.342, 18.979], [3.522, 11.406, 17.538], [10.262, 8.352, 11.33], [3.402, 4.439, 13.921], [3.068, 6.742, 14.963], [0.186, 7.849, 15.898], [6.465, 6.446, 18.707], [7.146, 4.931, 18.053], [9.237, 2.487, 16.202], [6.312, 2.726, 18.721], [6.232, 7.72, 17.402], [-0.222, 5.692, 11.972], [3.887, 5.874, 14.017], [1.884, 2.603, 15.94], [2.063, 3.298, 14.321], [7.413, 10.232, 16.895], [7.874, 1.269, 16.104], [4.676, 3.184, 19.21], [6.962, 6.281, 13.907], [5.862, 1.042, 19.071], [0.449, 9.242, 15.279], [2.11, 0.958, 16.607], [9.659, 4.932, 17.232]]}, "run_times": ["melt and quench of 2 cells with the learned potential PET-MAD, 64 runs (166 atoms): 2,057 to 5,194 s each on 4 vCPUs (AMD EPYC, Intel Xeon).", "r²SCAN relaxation, 127 runs (166 atoms): 99 to 726 s each on 16 vCPUs (AMD EPYC, Intel Xeon).", "HSE06 single point, 4 runs (166 atoms): 439 to 823 s each on 16 vCPUs (AMD EPYC, Intel Xeon)."]}